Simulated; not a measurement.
{"formula": "TiVMn", "space_group": "Amm2", "property": "magnetic ground state among collinear orders", "method": {"name": "r²SCAN", "program": "dft", "known_error": "On metals of V to Ni other than oxides and halides in our tests, it told rightly whether a magnet has a net moment or is an antiferromagnet in 82 of 96, made strong magnets' net moments 14% too large on average, and gave moments to 13 of 22 that have no magnetic order. Its competing phases and elements may have used any of our builds. Put on one zero, their energies agreed within 0.13 meV per atom in nine of ten, but about one magnetic run in fifty ended in another state."}, "notes": ["The moments are spins alone, and a site's is that within a sphere whose radius is about 0.4 of its atom's shortest bond.", "A label such as Ti1 counts that element's sites, in the structure's order.", "The polarisation is averaged over about 0.1 eV.", "Moments that are too large can reverse the polarisation's sign, as they do in iron.", "In our tests r²SCAN made most magnetic metals' net moments too large, a few by over half. A weak moment can be several times too large, and even a large one may not be real."], "caution": "Some of these results are doubtful; see the notes after them.", "structure": {"cell": {"a": 7.734, "b": 5.031, "c": 8.764}, "sites": [["Ti", "4c", 0.1935, 0, 0], ["Ti", "4c", 0.3193, 0, 0.3332], ["V", "4c", 0.2596, 0, 0.6654], ["V", "4d", 0, 0.2424, 0.2533], ["Mn", "2a", 0, 0, 0.4979], ["Mn", "2b", 0.5, 0, 0.8401], ["Mn", "4e", 0.5, 0.2409, 0.0812]], "relaxed_in": "r²SCAN", "starting_structure": "a calculated one from the Alexandria database"}, "values": {"magnetic_order": "ferrimagnetic", "kind_of_order_is_decided_in_this_method": true, "net_moment_μB_per_formula_unit": 0.65, "magnetisation_T": 0.18, "site_moments_μB": {"Ti1": -0.55, "Ti2": -0.7, "V1": -1.15, "V2": -0.07, "Mn1": 2.29, "Mn2": 2.29, "Mn3": 2.22}, "spin_polarisation_at_fermi_level_percent": 44, "list_of_orders": [{"order": "the ground state's order (spins opposed in all of the Mn3–V1 pairs at 2.39 Å, all of the Mn2–V1 pairs at 2.41 Å, none of the Mn3–Mn3 pairs at 2.42 Å, none of the Mn2–Mn3 pairs at 2.44 Å, all of the Mn1–V1 pairs at 2.49 Å and none of the Mn2–Mn3 pairs at 2.62 Å)", "energy_meV_per_magnetic_atom": 0}, {"order": "spins opposed in all of the Mn3–V1 pairs at 2.39 Å, all of the Mn2–V1 pairs at 2.41 Å, none of the Mn3–Mn3 pairs at 2.42 Å, all of the Mn2–Mn3 pairs at 2.44 Å, all of the Mn1–V1 pairs at 2.49 Å and none of the Mn2–Mn3 pairs at 2.62 Å", "energy_meV_per_magnetic_atom": 31}, {"order": "spins opposed in all of the Mn3–V1 pairs at 2.39 Å, none of the Mn2–V1 pairs at 2.41 Å, none of the Mn3–Mn3 pairs at 2.42 Å, none of the Mn2–Mn3 pairs at 2.44 Å, all of the Mn1–V1 pairs at 2.49 Å and all of the Mn2–Mn3 pairs at 2.62 Å (0.9 μB on V)", "energy_meV_per_magnetic_atom": 56}]}, "ground_state": {"method": "r²SCAN", "program": "dft", "energy_above_hull_meV_per_atom": 59}, "notes_on_the_results": {"notes": ["By their coarse meshes of k-points, the list's energies can be several meV off.", "Another structure of this formula, one from Alexandria in space group Imma, lies 46 meV per atom below the crystal.", "Spins are opposed in all of the Mn3–V1 pairs at 2.39 Å and in all of the Mn2–V1 pairs at 2.41 Å.", "This is the lowest state found from 35 collinear starts. The list's distances and energies, per magnetic atom, are from rougher runs with fewer k-points, on the structure relaxed from parallel spins. Some spins of a parallel start turned over by themselves, so there is no relaxed parallel state to compare with. The list leaves out further states, from +68 up. The atoms that count as magnetic here are half of the V and all of the Mn."]}}